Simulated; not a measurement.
{"formula": "Ag2As3", "space_group": "C2/m", "property": "refractive index and optical absorption", "method": {"name": "r²SCAN by independent particles, moved to HSE06's gap, without excitons, local fields, phonons or spin–orbit coupling", "program": "dft", "known_error": "In our tests on 54 crystals with direct gaps over 1.2 eV, it missed the refractive index measured below the gap by 3% on average, while Abbe numbers were about a quarter too high, and absorption near the edge was often only half the measured."}, "notes": ["The onsets share the error of HSE06's gap. In our tests on 80 compounds of Cu or Ag, HSE06 missed the measured gap by 0.35 eV on average, and was usually too narrow.", "Coordinates of k are in the reciprocal axes of the conventional cell."], "caution": "The crystal's structure or ground state is in some doubt; see the notes after the results.", "structure": {"cell": {"a": 6.261, "b": 15.737, "c": 5.025, "beta": 111.74}, "sites": [["Ag", "4e", 0.25, 0.25, 0], ["Ag", "4h", 0, 0.0974, 0.5], ["As", "4i", 0.3016, 0, 0.9992], ["As", "8j", 0.187, 0.3772, 0.6903]], "relaxed_in": "r²SCAN", "starting_structure": "a calculated one from the Alexandria database"}, "values": {"refractive_index_at_long_wavelengths": 3.69, "electronic_permittivity": 13.6, "refractive_index_at_589_nm": 4.63, "refractive_index_at_589_nm_by_polarisation": {"at 17° from a": 4.45, "along b": 4.57, "at 39° from c": 4.9}, "birefringence_at_long_wavelengths": 0.288, "birefringence_at_589_nm": 0.456, "abbe_number": null, "onset_of_direct_absorption_at_1_per_μm_eV": 1.18, "onset_above_band_gap_eV": 0.41, "onset_of_direct_absorption_at_10_per_μm_eV": 1.73, "direct_absorption_at_589_nm_per_μm": 20, "efficiency_of_an_ideal_solar_cell_0.5_μm_thick_by_direct_absorption_percent": 18.1}, "ground_state": {"method": "r²SCAN", "program": "dft", "energy_above_hull_meV_per_atom": 56, "magnetic_order": "none"}, "notes_on_the_results": {"notes": ["Every transition is moved up by 0.32 eV, which makes the least direct gap 1.12 eV, as in HSE06. The band gap in HSE06 is 0.77 eV, and without phonons nothing is absorbed between the two.", "The transition across r²SCAN's least direct gap, at a point near k = (0.2, 0, −0.33), is allowed: its Kane energy 2|p|²/m is 1.35 eV, as a mean over polarisations.", "Some polarisation reaches 1 per μm at 1.12 eV, and at 1.37 eV all of them do, a spread of 0.25 eV. The first polarisation lies at 45° from c and the last at 13° from a, 80° apart.", "Up to 8 eV, the mean ε₂, smoothed by 0.1 eV, has peaks of 17 at 2.5 eV and 14 at 4.6 eV.", "Light of 589 nm lies above the direct gap, so the index there is the real part of a complex one, which we haven't tested and which can change fast with the wavelength. The mean index doesn't rise from 656 nm to 486, where it is 4.43 and 4.05, so it has no Abbe number.", "Sunlight (AM1.5G) offers 56.5 mA/cm² above the band gap of 0.77 eV, of which a film 500 nm thick on a mirror, with no reflection at its front, absorbs 41.0 by direct transitions. With only the radiative loss of a perfect absorber with that gap, a film's efficiency would be 18.1%. With so indirect a gap a real film also absorbs with a phonon's help, as silicon does, and could be far more efficient.", "The remaining notes are on the crystal's structure and ground state.", "In r²SCAN, a gap as narrow as this crystal's is often half the real one, or less."]}, "run_times": {"this_property": ["HSE06 single point with band energies (10 atoms, 81 k-points, bands at 9 k-points): 48 s on 16 vCPUs (AMD EPYC).", "r²SCAN single point with independent-particle optics, 2 runs (10 atoms, 168 k-points): 28 s (1 k-point for the optics, 16 empty bands) and 9.7 min (44 empty bands, k·p interpolation between the k-points) on 4 vCPUs (AMD EPYC).", "Together these used 54 vCPU-minutes."]}}